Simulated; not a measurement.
{"material": "amorphous Zn₄₆Al₃₆In₁₈ oxide", "family": "amorphous oxide semiconductors", "design": {"base": "Zn", "second": "In", "second_percent": 18, "third": "Al", "third_percent": 36, "fourth": null, "fourth_percent": 0}, "nominal_atomic_percent": {"Al": 15.86, "In": 7.93, "O": 55.95, "Zn": 20.26}, "method": "One cell of this glass, which learned potentials quenched from the melt and DFT then relaxed. One cell's values scatter about the glass's. Springs kept the hot anions from pairing. So fast a quench leaves more disorder than a real glass has, and the composition may really crystallise or unmix. VASP then calculated the cells in r²SCAN+rVV10 at one k-point, without spin. A cell counts as relaxed if no force is over 0.15 eV/Å. A learned potential proposes how the ions follow a strain or a field, and directions in which it slides are pinned. That can leave one cell's modulus a fifth too high. The moduli are Voigt's averages, an upper bound. Neighbours are counted within 1.32 times the cation's usual distance to its three nearest anions, and their means are over the cations. The mean bond length averages each kind of bond's median. The formation energy is from the elements' crystals and molecules, whose runs had their own cutoff and k-meshes, with no correction. The electrons' responses are plain r²SCAN's. The spectrum is of independent electrons on a finer mesh, with the empty bands raised by HSE06's shift. Tauc's line is fitted where α is 30,000 to 200,000 per cm, and no gap is given where it ends well below the cells' lowest transitions. The index is at 633 nm, from ε∞ in a finite field, with that spectrum's dispersion.", "check_against_measurements": {"summary": "Against measurements on dense films and bulk glasses of oxides and oxynitrides, this method's mean error, and its root-mean-square error in a change, were: density 1% low and 5% (45 cases); Young's modulus 18% low and 21% (29 cases); index 1% high and 3% (34 cases); dielectric constant κ 3% low and 37% (76 cases); Tauc gap 13% low and 23% (31 cases, and 1 with no value). Over amorphous materials of all sorts, they were 1% high and 2% for 50 bond lengths, and 1% high and 13% for 53 coordination numbers. No formation energy or thermal conductivity was compared.", "properties": {"density": {"bar": "met", "least_change_taken_as_resolved": "12%"}, "Young's modulus": {"bar": "missed, with an error in a change of 21% (23% among films), against a bar of 11% and 64% for predicting no change", "least_change_taken_as_resolved": "26%"}, "refractive index": {"bar": "missed, with an error in a change of 4.1% among films, against a bar of 3.5% and 19% for predicting no change", "least_change_taken_as_resolved": "7%"}, "dielectric constant κ": {"bar": "missed, with an error in a change of 37% (45% among films), against a bar of 15% and 90% for predicting no change", "least_change_taken_as_resolved": "57%"}, "mean bond length": {"bar": "missed, with an error in a change of 2.7% among films, against a bar of 2% and 22% for predicting no change", "least_change_taken_as_resolved": "4%"}, "mean coordination number": {"bar": "missed, with an error in a change of 13% (15% among films), against a bar of 10% and 69% for predicting no change", "least_change_taken_as_resolved": "17%"}}}, "atoms_in_the_cell": {"Al": 16, "In": 8, "O": 56, "Zn": 20}, "density_g_per_cm3": 5.145, "youngs_modulus_gpa": 130.808, "mean_coordination": 4.682, "mean_bond_length_angstrom": 1.973, "formation_energy_ev_per_atom": -2.242, "bulk_modulus_gpa": 110.465, "shear_modulus_gpa": 50.209, "failures": [], "structure_from_the_learned_potential": {"cubic_cell_side_angstrom": 10.487, "positions_angstrom": {"Al": [[0.882, 9.16, 5.965], [7.645, 2.105, 8.039], [2.805, 6.273, 1.546], [0.063, 3.235, 3.653], [6.379, 6.986, 7.77], [4.338, 2.059, 7.752], [9.899, 3.965, 8.316], [9.407, 6.993, 6.979], [4.756, 8.174, 3.269], [9.475, 8.214, 4.147], [9.931, 10.437, 8.648], [1.217, 8.765, 0.008], [1.792, 8.855, 3.128], [8.965, 7.559, 9.731], [8.719, 0.34, 3.907], [1.15, 5.585, 9.907]], "In": [[5.291, 1.531, 0.044], [7.042, 4.109, 10.448], [2.114, 3.993, 6.849], [9.689, 5.648, 1.916], [4.364, 9.044, 0.266], [8.265, 4.828, 5.449], [4.104, 5.386, 9.294], [9.403, 1.708, 0.824]], "O": [[6.16, 8.568, 6.832], [1.913, 2.385, 1.422], [3.39, 1.569, 9.226], [7.334, 5.412, 1.585], [8.167, 7.491, 8.143], [4.172, 3.889, 7.607], [0.521, 0.06, 7.243], [6.889, 4.045, 4.077], [1.312, 5.582, 2.428], [0.129, 1.085, 9.8], [4.997, 3.621, 0.288], [2.807, 1.824, 6.741], [9.586, 3.395, 2.104], [7.096, 1.208, 3.84], [4.467, 6.876, 7.742], [3.128, 7.763, 2.705], [4.89, 9.548, 4.308], [8.513, 3.215, 9.102], [8.715, 7.112, 5.353], [1.983, 5.755, 8.278], [7.889, 9.157, 3.869], [2.575, 9.185, 9.409], [9.398, 5.272, 7.257], [9.806, 6.06, 10.2], [0.601, 3.912, 9.58], [7.68, 8.1, 0.208], [4.456, 2.275, 4.174], [2.827, 5.331, 5.361], [2.149, 10.39, 3.901], [6.025, 2.396, 8.659], [9.444, 7.588, 2.504], [9.077, 0.183, 2.148], [7.469, 3.001, 6.528], [10.141, 8.928, 9.609], [0.899, 7.952, 4.397], [5.332, 0.863, 6.774], [6.325, 5.597, 9.089], [2.644, 4.931, 0.234], [5.754, 8.556, 1.903], [8.315, 0.488, 8.136], [6.514, 5.77, 6.42], [5.669, 10.157, 9.64], [4.275, 0.423, 1.546], [4.352, 6.904, 0.365], [1.381, 9.54, 1.551], [2.654, 9.175, 6.552], [0.261, 3.052, 7.079], [7.298, 2.217, 0.935], [0.412, 7.836, 7.058], [9.62, 1.891, 4.381], [9.942, 9.819, 4.975], [10.014, 4.834, 4.273], [1.614, 7.112, 0.309], [1.65, 2.978, 4.372], [3.988, 5.078, 2.562], [5.471, 6.881, 4.234]], "Zn": [[2.839, 1.368, 4.871], [2.343, 0.711, 2.07], [3.4, 3.557, 1.383], [1.7, 2.358, 9.965], [6.851, 8.114, 5.078], [6.138, 2.232, 5.234], [2.411, 0.179, 8.04], [6.124, 4.223, 7.504], [3.334, 3.922, 3.976], [0.068, 1.513, 5.997], [8.004, 8.99, 1.851], [4.531, 6.173, 5.856], [1.253, 5.984, 4.306], [4.484, 9.663, 6.148], [2.478, 7.62, 7.825], [6.298, 6.939, 0.819], [6.537, 10.068, 7.963], [7.604, 2.826, 2.795], [5.868, 5.288, 3.038], [5.322, 0.592, 3.212]]}}, "structure_relaxed_by_dft": {"cubic_cell_side_angstrom": 10.467, "positions_angstrom": {"Al": [[0.886, 9.138, 5.951], [7.633, 2.095, 8.028], [2.801, 6.261, 1.539], [0.077, 3.23, 3.63], [6.372, 6.965, 7.76], [4.335, 2.053, 7.746], [9.88, 3.948, 8.295], [9.39, 6.972, 6.959], [4.741, 8.159, 3.263], [9.458, 8.196, 4.127], [9.915, 10.41, 8.624], [1.209, 8.752, 0.004], [1.78, 8.84, 3.121], [8.943, 7.547, 9.711], [8.712, 0.338, 3.882], [1.143, 5.574, 9.886]], "In": [[5.288, 1.538, 0.062], [7.038, 4.109, 10.442], [2.106, 3.981, 6.834], [9.674, 5.635, 1.911], [4.328, 9.037, 0.279], [8.245, 4.812, 5.43], [4.101, 5.367, 9.281], [9.399, 1.715, 0.807]], "O": [[6.15, 8.548, 6.821], [1.859, 2.406, 1.444], [3.39, 1.574, 9.228], [7.332, 5.418, 1.59], [8.15, 7.47, 8.12], [4.166, 3.88, 7.588], [0.522, 0.05, 7.22], [6.866, 4.028, 4.071], [1.313, 5.566, 2.422], [0.139, 1.078, 9.768], [4.989, 3.629, 0.296], [2.8, 1.815, 6.744], [9.566, 3.394, 2.088], [7.086, 1.193, 3.838], [4.466, 6.871, 7.748], [3.117, 7.75, 2.693], [4.876, 9.529, 4.304], [8.497, 3.203, 9.096], [8.702, 7.094, 5.334], [1.973, 5.737, 8.256], [7.881, 9.135, 3.837], [2.568, 9.17, 9.387], [9.379, 5.254, 7.239], [9.782, 6.047, 10.172], [0.597, 3.899, 9.565], [7.647, 8.1, 0.186], [4.451, 2.273, 4.162], [2.823, 5.332, 5.364], [2.123, 10.372, 3.911], [6.013, 2.387, 8.646], [9.445, 7.579, 2.481], [9.07, 0.185, 2.123], [7.471, 2.985, 6.515], [10.121, 8.905, 9.584], [0.895, 7.937, 4.394], [5.321, 0.86, 6.762], [6.322, 5.585, 9.079], [2.637, 4.918, 0.23], [5.738, 8.555, 1.898], [8.294, 0.475, 8.127], [6.505, 5.758, 6.406], [5.646, 10.142, 9.642], [4.25, 0.435, 1.548], [4.335, 6.896, 0.366], [1.396, 9.532, 1.541], [2.652, 9.149, 6.538], [0.26, 3.032, 7.065], [7.286, 2.207, 0.93], [0.41, 7.818, 7.044], [9.61, 1.888, 4.347], [9.921, 9.805, 4.963], [9.992, 4.822, 4.256], [1.605, 7.099, 0.307], [1.652, 2.981, 4.387], [3.978, 5.076, 2.556], [5.462, 6.872, 4.224]], "Zn": [[2.842, 1.362, 4.872], [2.322, 0.735, 2.085], [3.381, 3.546, 1.388], [1.708, 2.359, 9.945], [6.843, 8.113, 5.062], [6.128, 2.205, 5.237], [2.402, 0.183, 8.03], [6.122, 4.208, 7.488], [3.334, 3.925, 3.974], [0.073, 1.5, 5.967], [7.971, 8.986, 1.83], [4.519, 6.181, 5.847], [1.249, 5.967, 4.306], [4.48, 9.626, 6.146], [2.472, 7.6, 7.813], [6.279, 6.931, 0.819], [6.516, 10.031, 7.976], [7.598, 2.812, 2.795], [5.859, 5.277, 3.033], [5.32, 0.584, 3.2]]}}, "run_times": ["melt and quench on the learned potential PET-MAD-S 1.6 (with VASP's single points, to correct its pressure), 6 runs (100 to 102 atoms): 2,926 to 3,509 s each on 16 vCPUs (AMD EPYC).", "r²SCAN+rVV10 relaxation in VASP, 6 runs (100 to 102 atoms): 529 to 3,512 s each on 16 vCPUs (AMD EPYC, Intel Xeon).", "r²SCAN response to a field in VASP, 4 runs (100 to 102 atoms): 1,446 to 2,490 s each on 16 vCPUs (AMD EPYC).", "r²SCAN+rVV10 force constants in VASP, 4 runs (100 to 102 atoms): 1,572 to 1,807 s each on 16 vCPUs (AMD EPYC, Intel Xeon).", "r²SCAN+rVV10 elastic constants in VASP, 6 runs (100 to 102 atoms): 1,835 to 3,130 s each on 16 vCPUs (AMD EPYC, Intel Xeon).", "HSE06 levels in VASP, 4 runs (100 to 102 atoms): 185 to 309 s each on 16 vCPUs (AMD EPYC).", "r²SCAN optical spectrum in VASP, 4 runs (100 to 102 atoms): 1,242 to 1,897 s each on 16 vCPUs (AMD EPYC, Intel Xeon)."]}